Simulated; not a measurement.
{"formula": "Sr2CeMgS5", "space_group": "Cmc2_1", "property": "relaxed structure and formation energy", "method": {"name": "r²SCAN", "program": "dft", "known_error": "On compounds other than oxides and halides in our tests, it missed measured formation enthalpies by 0.06 eV per atom and volumes by 1.6% on average. Its competing phases and elements may have used any of our builds. Put on one zero, their energies agreed within 0.13 meV per atom in nine of ten, but about one magnetic run in fifty ended in another state."}, "notes": ["A learned potential took the relaxation's first steps, and DFT finished it. No distortion of lower symmetry was looked for, except any that an order of spins or orbitals brings, so the crystal may be unstable against one.", "The hull is built from a list of measured and predicted phases of these elements, in the same method. Most of those were relaxed by a learned potential and then loosely by DFT, which in a few left the potential's cell as it was.", "A label such as Sr1 counts that element's sites, in the structure's order.", "Our list of phases has no other structure of this formula, so none was compared.", "r²SCAN leaves the 4f electron of trivalent Ce at the Fermi level, which can make an insulator a metal. A partly filled 4f shell has several states in r²SCAN, and a calculation can end in one that is up to 0.1 eV per atom above the lowest."], "caution": "Some of these results are doubtful; see the notes after them.", "structure": {"cell": {"a": 4.125, "b": 17.093, "c": 12.55}, "sites": [["Sr", "4a", 0, 0.1036, 0], ["Sr", "4a", 0, 0.1258, 0.3856], ["Ce", "4a", 0, 0.2136, 0.6753], ["Mg", "4a", 0, 0.4779, 0.2235], ["S", "4a", 0, 0.0579, 0.6338], ["S", "4a", 0, 0.2817, 0.0296], ["S", "4a", 0, 0.3052, 0.3152], ["S", "4a", 0, 0.3713, 0.6856], ["S", "4a", 0, 0.4979, 0.9107]], "relaxed_in": "r²SCAN", "before_relaxation": {"source": "a calculated one from the Alexandria database", "space_group": "Cmc2_1", "cell": {"a": 4.144, "b": 17.07, "c": 12.618}, "sites": [["Sr", "4a", 0, 0.1021, 0], ["Sr", "4a", 0, 0.1265, 0.3821], ["Ce", "4a", 0, 0.2144, 0.6717], ["Mg", "4a", 0, 0.4733, 0.2231], ["S", "4a", 0, 0.0584, 0.63], ["S", "4a", 0, 0.2806, 0.0268], ["S", "4a", 0, 0.3062, 0.3101], ["S", "4a", 0, 0.3725, 0.6839], ["S", "4a", 0, 0.4971, 0.9091]]}}, "values": {"formation_energy_eV_per_atom": -2.112, "energy_above_hull_meV_per_atom": 45, "cohesive_energy_eV_per_atom": 4.78, "band_gap_eV": 1.08, "gap_is_direct": true, "least_direct_gap_eV": 1.08, "density_g_per_cm3": 3.75, "volume_Å3_per_atom": 24.58, "magnetic_order": "none", "dimensions_of_bonding": 3, "is_polar": true, "nearest_neighbours_Å": {"Mg–S": 2.38, "Ce–S": 2.7, "Sr–S": 2.96}, "neighbours": {"Sr1 and Sr2": "8 S at 2.96 to 3.47 Å", "Ce": "6 S at 2.70 to 2.76 Å [CeS₆ octahedron, angles 82 to 98°]", "Mg": "5 S (4 at 2.38 to 2.62 and 1 at 3.17 Å) [distorted MgS₅ trigonal bipyramid]", "S1": "2 Mg at 2.43 Å (116° apart), 1 Ce at 2.71 Å and 2 Sr at 3.23 and 3.32 Å", "S2": "2 Ce at 2.76 Å (97° apart) and 3 Sr (1 at 3.07 and 2 at 3.17 Å)", "S3": "2 Ce at 2.73 Å (98° apart), 1 Mg at 3.17 Å and 3 Sr (1 at 3.19 and 2 at 3.47 Å)", "S4": "1 Mg at 2.62 Å, 1 Ce at 2.70 Å and 4 Sr (2 at 3.14 and 2 at 3.25 Å)", "S5": "1 Mg at 2.38 Å and 4 Sr (2 at 2.96 and 2 at 2.97 Å)"}, "shortest_distances_of_other_pairs_Å": {"Sr–Mg": 3.84, "Ce–Mg": 3.92, "Sr–Ce": 3.93}, "lowest_mixture_of_other_formulas": [{"formula": "SrS", "space_group": "Fm-3m", "share_of_atoms": 0.444, "formation_energy_eV_per_atom": -2.464, "structure_is_from": "the Materials Project"}, {"formula": "Ce3S5", "space_group": "Pnma", "share_of_atoms": 0.222, "formation_energy_eV_per_atom": -2.314, "structure_is_by_analogy": true}, {"formula": "MgS", "space_group": "Fm-3m", "share_of_atoms": 0.222, "formation_energy_eV_per_atom": -1.677, "structure_is_from": "the Materials Project"}, {"formula": "CeS3", "space_group": "P2_1/m", "share_of_atoms": 0.111, "formation_energy_eV_per_atom": -1.567, "structure_is_by_analogy": true}], "energy_above_that_mixture_meV_per_atom": 45}, "notes_on_the_results": {"notes": ["Through its 8 S, Sr1 shares faces with 3 Sr, edges with 3 Sr, 3 Ce and 4 Mg, and corners with 4 Sr and 3 Ce. Through its 8 S, Sr2 shares faces with 3 Sr and 1 Ce, edges with 3 Sr, 2 Ce and 2 Mg, and corners with 4 Sr, 2 Ce and 3 Mg. Through its 6 S, Ce shares a face with 1 Sr, edges with 5 Sr, 2 Ce and 2 Mg, and corners with 5 Sr and 1 Mg. Through its 5 S, Mg shares edges with 6 Sr and 2 Ce, and corners with 3 Sr, 1 Ce and 2 Mg (Mg–S–Mg 116°).", "The formation energy is relative to fcc Sr (ferromagnetic in r²SCAN, unlike the real metal; the moments lower that metal by about 8 meV per Sr atom), fcc Ce, hcp Mg and orthorhombic S₈.", "No moments survive from a start with parallel spins.", "The band gap is direct, at the zone-boundary point k = (0, 1, 0). Here k is in the reciprocal axes of the conventional cell.", "At its size, the gap in r²SCAN is typically 20 to 40% too narrow, by our tests, and can be under half the real one.", "Its Ce comes out tetravalent, with no moment, which is doubtful in a compound without N, O, F or Cl: in our tests Ce was trivalent in all 30 such compounds that had a gap and a measured structure, though most of their formulas ask for that. So the real crystal, if it exists, may have moments on Ce, and then a narrower gap or none, whatever the method's usual error."]}, "run_times": {"relaxation_and_ground_state": ["The learned potential PET-MAD, first guess at the structure, which DFT may not use (18 atoms): 16 s on 4 vCPUs (AMD EPYC).", "r²SCAN single point (18 atoms, 24 k-points, spin-polarised): 33 s on 4 vCPUs (Intel Xeon).", "r²SCAN single point (18 atoms, 120 k-points): 19 s on 16 vCPUs (Intel Xeon).", "r²SCAN relaxation (18 atoms, 24 k-points, 5 steps): 25 s on 4 vCPUs (AMD EPYC).", "r²SCAN single point with band energies (18 atoms, 24 k-points, bands at 48 k-points): 23 s on 16 vCPUs (Intel Xeon).", "r²SCAN single point with band energies (18 atoms, 24 k-points, bands at 4 k-points): 18 s on 4 vCPUs (Intel Xeon).", "Together these used 17 vCPU-minutes."]}}